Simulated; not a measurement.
{"formula": "BaMg9Ag3", "space_group": "C2/m", "property": "electric field gradients and quadrupole couplings", "method": {"name": "r²SCAN", "program": "dft", "known_error": "In our tests on 74 crystals, 83 quadrupole couplings of various elements lay typically 10% from the measured ones, and within 25% four times in five, though small ones can be far off."}, "notes": ["The gradients are for atoms at rest. Vzz is the tensor's principal value of largest size. A coupling is the size of eQVzz/h, for the isotope's tabulated quadrupole moment Q (Stone, IAEA, INDC(NDS)-0833, 2021). A site's number counts its element's sites in the structure's order."], "caution": "Some of these results are doubtful; see the notes after them.", "structure": {"cell": {"a": 5.665, "b": 14.736, "c": 7.511, "beta": 108.43}, "sites": [["Ba", "2a", 0, 0, 0], ["Mg", "2c", 0, 0, 0.5], ["Mg", "8j", 0.0935, 0.3861, 0.2217], ["Mg", "8j", 0.1527, 0.181, 0.3433], ["Ag", "2d", 0, 0.5, 0.5], ["Ag", "4e", 0.25, 0.25, 0]], "relaxed_in": "r²SCAN", "starting_structure": "a calculated one from the Alexandria database"}, "values": {"sites": {"Ba": {"Vzz_1e21_V_per_m2": 4.25, "asymmetry": 0.03, "isotope": "137Ba", "quadrupole_coupling_size_MHz": 24.2, "highest_NQR_line_MHz": 12.1}, "Mg1": {"Vzz_1e21_V_per_m2": -0.49, "asymmetry": 0.16, "Vzz_axis": "towards a neighbouring Ag", "isotope": "25Mg", "quadrupole_coupling_size_MHz": 2.35, "highest_NQR_line_MHz": 0.702}, "Mg2": {"Vzz_1e21_V_per_m2": -1.03, "asymmetry": 0.58, "Vzz_axis": "at 28° to its shortest bond (to Ag)", "isotope": "25Mg", "quadrupole_coupling_size_MHz": 4.97, "highest_NQR_line_MHz": 1.41}, "Mg3": {"Vzz_1e21_V_per_m2": -0.4, "asymmetry": 0.37, "Vzz_axis": "at 15° to its shortest bond (to Ag)", "isotope": "25Mg", "quadrupole_coupling_size_MHz": 1.93, "highest_NQR_line_MHz": 0.565}, "Ag1": {"Vzz_1e21_V_per_m2": -2.82, "asymmetry": 0.64}, "Ag2": {"Vzz_1e21_V_per_m2": -4.3, "asymmetry": 0.62}}}, "ground_state": {"method": "r²SCAN", "program": "dft", "energy_above_hull_meV_per_atom": 31, "magnetic_order": "none"}, "notes_on_the_results": {"notes": ["At Ba, Ag1 and Ag2, a coarser mesh of k-points may change the gradient by up to a quarter, or by 0.04 × 10²¹ V/m² where it is small."]}, "run_times": {"this_property": ["r²SCAN single point with electric field gradients, 2 runs (13 atoms): 18 s (375 k-points) and 25 s (756 k-points) on 16 vCPUs (AMD EPYC)."]}}